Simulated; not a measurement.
{"formula": "Bi2MnSe4", "space_group": "Fd-3m", "property": "band gap", "method": {"name": "HSE06, without phonons or spin–orbit coupling, but for the values that name the coupling", "program": "dft", "known_error": "In our tests on 44 magnetic insulators of 3d metals, HSE06 missed the measured gap, mostly an edge of absorption, by 0.7 eV on average, and was usually too wide."}, "notes": ["That is with the moments along c, and is only an estimate, since a magnet's band edges may be other states in the two methods.", "The remaining notes are on the crystal's structure and ground state.", "r²SCAN+rVV10 can choose the wrong magnetic order, or give one to a crystal that really has none."], "caution": "The crystal's structure or ground state is in some doubt; see the notes after the results.", "values": {"band_gap_eV": 1.78, "gap_type": "indirect", "valence_top_at": "X", "conduction_bottom_at": "Γ", "least_direct_gap_eV": 2.24, "least_direct_gap_at": "L", "band_gap_with_spin_orbit_eV": 1.37}, "structure": {"origin_choice": 2, "cell": {"a": 11.712}, "sites": [["Bi", "16c", 0, 0, 0], ["Mn", "8b", 0.375, 0.375, 0.375], ["Se", "32e", 0.25, 0.25, 0.25]], "relaxed_in": "r²SCAN+rVV10", "starting_structure": "a calculated one from the Alexandria database"}, "ground_state": {"method": "r²SCAN+rVV10", "program": "dft", "energy_above_hull_meV_per_atom": 51, "band_gap_eV": 1.52, "band_gap_with_spin_orbit_eV": 1.11, "magnetic_order": "antiferromagnetic"}, "notes_on_the_results": {"notes": ["The gap with spin–orbit coupling is HSE06's, less the 0.41 eV that the coupling takes from the gap in r²SCAN+rVV10 on this structure.", "The remaining notes are on the crystal's structure and ground state.", "Another structure of this formula, one from the Materials Project in space group C2/m, lies 50 meV per atom below the crystal."]}, "run_times": {"this_property": ["HSE06 single point with band energies (14 atoms, 16 k-points, bands at 3 k-points, spin-polarised): 1.7 min on 16 vCPUs (Intel Xeon).", "PBEsol+U single point (14 atoms, 2×2×2 k-mesh, spin-polarised): 9 s on 4 vCPUs (Intel Xeon).", "HSE06 single point (14 atoms, 16 k-points, spin-polarised): 25 s on 16 vCPUs (AMD EPYC).", "Together these used 34 vCPU-minutes."]}}